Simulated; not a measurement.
{"formula": "Ta3N5", "space_group": "Cmcm", "property": "an insulator's quasiparticle gap, as photoemission measures it", "method": {"name": "G₀W₀, starting from the crystal as relaxed in r²SCAN", "program": "dft", "settings": {"start": "r²SCAN"}, "as_run": ["G₀W₀ from r²SCAN, by the DFT code, on the structure that r²SCAN relaxed in the DFT code, with the screening's full dependence on frequency and without spin–orbit coupling or phonons."], "by_quantity": ["band gap, least direct gap: G₀W₀ from r²SCAN"], "in_general": "One step of many-body perturbation theory corrects a starting functional's band edges for screened exchange and correlation. Excitons, phonons and spin–orbit coupling, which usually lower absorption edges, are left out. Started from r²SCAN it averaged 0.1 eV above 24 simple solids' measured gaps, and started from HSE06 0.3, scattering by 0.2. From r²SCAN, shallow filled d levels left gaps too narrow, by 1.4 eV in CuCl and 0.5 in ZnO, probably partly because our basis is incomplete. The DFT code calculates the quasiparticle levels. Our own scripts extrapolate them in plane waves and k-points, interpolate the corrections onto the crystal's denser bands, and for heavy atoms may estimate spin–orbit coupling from its effect in r²SCAN."}, "notes": ["G₀W₀ from r²SCAN, by the DFT code, on the structure that r²SCAN relaxed in the DFT code, with the screening's full dependence on frequency and without spin–orbit coupling or phonons."], "caution": "Some of these results are doubtful; see the notes after them.", "values": {"band_gap_by_G₀W₀_from_r²SCAN_in_eV": 2.19, "least_direct_gap_by_G₀W₀_from_r²SCAN_in_eV": 2.45, "excess_of_the_least_direct_gap_over_the_band_gap_by_G₀W₀_from_r²SCAN_in_eV": 0.26}, "structure": {"cell": {"a": 3.873, "b": 10.261, "c": 10.296}, "sites": [["Ta", "4c", 0, 0.1968, 0.25], ["Ta", "8f", 0, 0.1333, 0.56], ["N", "4c", 0, 0.763, 0.25], ["N", "8f", 0, 0.047, 0.1188], ["N", "8f", 0, 0.3079, 0.0741]], "relaxed_in": "r²SCAN", "starting_structure": "a measured one from the Crystallography Open Database"}, "notes_on_the_results": {"notes": ["Band gap by G₀W₀: 2.19 eV, indirect, from a point near k = (0.29, 0, 0) to the zone-boundary point k = (0, 1, 0). The least direct gap is 2.45 eV, at a point near k = (0, 0.5, 0). Here k is in the reciprocal axes of the conventional cell.", "In r²SCAN, G₀W₀'s two edge states lie 1.60 eV apart. With bare exact exchange in place of r²SCAN's exchange and correlation they would lie 9.3 eV apart, so screening takes back 7.1 eV. The quasiparticles' weights Z are 0.76 at the top and 0.79 at the bottom.", "Convergence: 24 k-points, with the screening and the empty bands cut off at 100 eV, give an unconverged 1.85 eV. Extrapolating the mesh, from 12 and 24 points, changes that by +0.02 eV. Extrapolating the basis, by runs with harder PAW files and cutoffs of up to 260 eV on a coarser mesh, and by a remainder that is fitted to higher cutoffs in small cells, changes it by +0.32 eV. An edge lies between the mesh's points, where the correction is interpolated. The numerical error is about ±0.07 eV, mostly from the basis.", "Spin–orbit coupling changes r²SCAN's gap by under 0.02 eV."], "on_the_method": {"caveats": ["An edge lies between the mesh's points, where the correction is interpolated. The numerical error is about ±0.07 eV, mostly from the basis."], "uncertainty_of_the_calculation": {"band gap": "0.07 eV"}}}, "run_times": {"this_calculation": ["G₀W₀@r²SCAN quasiparticle energies with their ground state, 5 runs (16 atoms): from 34 s (4 k-points, 528 bands, 100 eV screening cutoff) to 9.3 min (24 k-points, 528 bands, 100 eV screening cutoff) on 4 vCPUs (AMD EPYC), summing to 19 min.", "G₀W₀@r²SCAN quasiparticle energies with their ground state (16 atoms, 4 k-points, 2,053 bands, 260 eV screening cutoff): 11 min on 16 vCPUs (Intel Xeon).", "r²SCAN single point with band energies, 2 runs (16 atoms, 48 k-points): 6 s (bands at 2 k-points) and 10 s (bands at 9 k-points) on 4 vCPUs (AMD EPYC).", "r²SCAN+SOC single point with band energies (16 atoms, 48 k-points, with a search for the band edges over many further k-points): 3.1 min on 16 vCPUs (Intel Xeon).", "Together these used 4.9 vCPU-hours."]}}